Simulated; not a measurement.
{"formula": "RhO2", "space_group": "P4_2/mnm", "property": "orbital make-up of the electronic states", "method": {"name": "r²SCAN, with Löwdin's projections of the states", "program": "our DFT code", "known_error": "In our tests on 61 crystals, our DFT code and VASP agreed within 0.05 eV on a centre and 1 point on a share nine times in ten, but another choice of orbitals often changes a share by 10 to 60% of itself, and typically moves a centre by 0.1 eV, or by 0.3 for an early metal's d and 0.7 for a metal's p."}, "notes": ["Our DFT code projects the states on free atoms' orbitals, made orthogonal by Löwdin's method, and our own script averages over energy, so counts and shares are approximate.", "A shell's centre is the mean energy of the middle 80% of its filled states, over all its element's atoms, and its marks are the means around their 10% and 90% points. Its count includes its share of the bonds, so a formally empty shell has one too.", "What a shell has below the lowest energy that is counted, as in the 2s bands of N, O and F, is left out, so its count can be short.", "Energies are from the Fermi level, and states are counted down to −12 eV. A shell may have gaps between its marks, so its centre is a mean and needn't be a level. Weight in a distant band can pull a mark far out, and the centre too.", "Densities of states are of both spins, and are converged to about 5%, except beside narrow peaks and in dips. Those at the Fermi level are averaged over about 0.1 eV, so beside a steep edge they take in its tail.", "The rest of the states lies in shells that aren't named, such as most elements' outer s, or in no orbital, as between the atoms. Most metals' empty p shells aren't projected on, so their neighbours' counts and shares take in part of that weight.", "The remaining notes are on the crystal's structure and ground state.", "Without a U, r²SCAN can turn an insulating oxide or halide with moments into a metal.", "r²SCAN can give a metal moments that are too large, or that the real one lacks, and can choose the wrong order."], "caution": "The crystal's structure or ground state is in some doubt; see the notes after the results.", "structure": {"cell": {"a": 4.495, "c": 3.089}, "sites": [["Rh", "2a", 0, 0, 0], ["O", "4f", 0.3063, 0.3063, 0]], "relaxed_in": "r²SCAN", "starting_structure": "a measured one from the Crystallography Open Database"}, "values": {"filled_shells": {"Rh 4d": {"electrons_per_atom": 6.9, "centre_eV": -3.61, "lower_mark_eV": -7.3, "upper_mark_eV": -0.9}, "O 2p": {"electrons_per_atom": 4.8, "centre_eV": -4.52, "lower_mark_eV": -7.4, "upper_mark_eV": -1.2}}, "states_at_the_fermi_level_per_eV_per_atom": 0.44, "mean_states_per_eV_per_atom_in_ranges_from_the_fermi_level": {"−1.5 to 0 eV": 0.66, "−0.3 to 0 eV": 0.46, "0 to 0.3 eV": 0.4, "0 to 1.5 eV": 0.3}, "shares_at_the_fermi_level_percent": {"Rh 4d": 50, "O 2p": 48, "the rest": 2}, "states_at_the_fermi_level_per_eV_per_atom_of_its_element": {"Rh 4d": 0.65, "O 2p": 0.32}}, "ground_state": {"method": "r²SCAN", "program": "our DFT code", "energy_above_hull_meV_per_atom": 0, "magnetic_order": "ferromagnetic", "kind_of_order_is_decided_in_this_method": false}, "notes_on_the_results": {"notes": ["Within 1.5 eV of the Fermi level the density of states, per eV and atom and averaged over about 0.1 eV, is highest (1.10) at −1.40 eV. It stays above half of that from −2.23 to −0.88 eV. Within 1.5 eV of the Fermi level it is lowest (0.19) at +1.05 eV.", "The remaining notes are on the crystal's structure and ground state.", "The magnetic order is undecided, since the lowest states are too close to rank with confidence.", "The ground state leaves out spin–orbit coupling, which is strong on Rh, and can change or remove the moments, and with them the order and any gap."]}, "run_times": {"this_property": ["Our DFT code, r²SCAN single point with density of states (6 atoms, 768 k-points, 4,725-point k-mesh for the density of states, spin-polarised): 18 s on 16 vCPUs (AMD EPYC)."]}}